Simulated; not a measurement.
{"formula": "CsInAl2I8", "space_group": "R-3", "property": "lattice thermal conductivity", "of": {"temperature_K": 300}, "method": {"name": "the phonons' Boltzmann equation by relaxation times, with three-phonon and isotope scattering, and wave-like tunnelling between branches, on forces from r²SCAN+rVV10", "program": "The DFT code and phono3py 4.13, with our own scripts for the force constants", "known_error": "In our tests near 300 K, some in PBEsol, crystals that were too anharmonic for this method or had imaginary modes came out at 0.3 to 4 times the measured value."}, "notes": ["The crystal is taken as perfectly ordered, and any mixing of its elements on one kind of site, as in a solid solution, would usually lower the conductivity, and greatly if their masses differ widely.", "An element's sites are numbered in the order in which the structure lists them.", "Wavevectors q are in the reciprocal axes of the conventional cell.", "The values leave out spin–orbit coupling.", "The remaining notes are on the crystal's structure and ground state.", "The gap of a halide in r²SCAN+rVV10 is typically 25 to 35% too narrow, by our tests."], "caution": "Some of these results are doubtful; see the notes after them.", "values": {"conductivity_W_per_m_K": null}, "structure": {"cell": {"a": 7.531, "c": 31.804}, "sites": [["Cs", "3a", 0, 0, 0], ["In", "3b", 0, 0, 0.5], ["Al", "6c", 0, 0, 0.2559], ["I", "6c", 0, 0, 0.3356], ["I", "18f", -0.0058, 0.371, 0.4376]], "relaxed_in": "r²SCAN+rVV10", "starting_structure": "a calculated one from the Alexandria database"}, "ground_state": {"method": "r²SCAN+rVV10", "program": "dft", "energy_above_hull_meV_per_atom": 12, "magnetic_order": "none"}, "notes_on_the_results": {"notes": ["The conductivity isn't settled, since the fitted force constants give imaginary phonons, among them one of 6i cm⁻¹ at q = (0, 1/2, 1) (in the Brillouin zone of R-3), moving the atoms mostly perpendicular to c, with 68% of its kinetic energy on I (61% on I2), 18% on In and 12% on Cs, which may be the fit's error or a real instability.", "With the imaginary modes simply left out, phono3py gives 0.18 W/(m K) at 300 K, as a mean over directions, with principal values from 0.18 to 0.19. That is by relaxation times and tunnelling, and without four-phonon scattering. It may be far off, and counts as no value. In our test in DFT, five real crystals with modes of up to 110i cm⁻¹ came out at 0.3 to 1.9 times their measured conductivities.", "Its harmonic spectrum, by frozen waves, leaves it unsettled whether any mode is imaginary. The lowest came out at 7i cm⁻¹ at q = (0, 1/2, 1)."]}, "run_times": {"this_property": ["Drawing of randomly displaced supercells: 1 s on 4 vCPUs (Intel Xeon).", "r²SCAN+rVV10 single point, 112 runs: from 8 s (48 atoms, 2 k-points) to 44 s (60 atoms, 4 k-points) on 16 vCPUs (Intel Xeon), summing to 33 min.", "r²SCAN+rVV10 single point, 10 runs (36 atoms, 2 k-points): 16 to 35 s each on 4 vCPUs (Intel Xeon), summing to 3.5 min.", "r²SCAN DFPT permittivity and Born charges with their ground state (12 atoms, 25 k-points, further k-points of its own for the field's response): 29 s on 16 vCPUs (Intel Xeon).", "phono3py, harmonic phonons, after a fit of force constants to given forces (12 atoms, 729 q-points): 49 s on 16 vCPUs (AMD EPYC).", "phono3py, phonon Boltzmann transport by relaxation times with three-phonon scattering, after a fit of force constants to given forces (12 atoms, 729 q-points): 2.9 min on 16 vCPUs (AMD EPYC).", "Together these used 10 vCPU-hours."]}}